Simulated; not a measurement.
{"formula": "AlTe", "space_group": "P-6m2", "property": "spin–orbit splittings at the band edges", "method": {"name": "r²SCAN with spin–orbit coupling", "program": "dft", "known_error": "In our tests on 11 semiconductors with no atom heavier than tellurium, r²SCAN's split-off energies were typically 5% under the measured ones (in Carrier and Wei, arXiv:cond-mat/0403409), while its gaps are usually too narrow, and its spin splittings have had only one test against measurement (Sakano et al., arXiv:1205.3005)."}, "notes": ["The bands, and so the gap, were made self-consistent with spin–orbit coupling, with no atom moved.", "Coordinates of k are in the reciprocal axes of the conventional cell.", "The remaining notes are on the crystal's structure and ground state.", "Without spin–orbit coupling, a narrow gap in r²SCAN+rVV10 of a compound of Sb, Te, Hg or Tl can be too wide as well as too narrow."], "structure": {"cell": {"a": 4.082, "c": 17.347}, "sites": [["Al", "2g", 0, 0, 0.0739], ["Al", "2h", "1/3", "2/3", 0.4261], ["Te", "2g", 0, 0, 0.3532], ["Te", "2i", "2/3", "1/3", 0.1469]], "relaxed_in": "r²SCAN+rVV10", "starting_structure": "a calculated one from the Alexandria database"}, "values": {"r²SCAN_gap_without_the_coupling_eV": 1.21, "r²SCAN_gap_with_the_coupling_eV": 1.13, "valence_top_at": "Γ", "conduction_bottom_at": "near k = (0.5, 0, 0.29)", "valence_spin_splitting_meV": 0, "valence_spin_splitting_coefficient_α_eV_Å": "under 0.05", "conduction_spin_splitting_meV": 0}, "ground_state": {"method": "r²SCAN+rVV10", "program": "dft", "energy_above_hull_meV_per_atom": 2, "magnetic_order": "none"}, "notes_on_the_results": {"notes": ["Without the coupling, neither edge is a threefold level that lies clear of the other bands, so no split-off energy is given.", "Spins at the valence edge: the band's two branches lie within 1 meV of each other. Near Γ they have no splitting that is linear in k, or one with a coefficient under 0.05 eV Å.", "Spins at the conduction edge: the band's two branches lie within 1 meV of each other. The edge lies 0.075 Å⁻¹ from L, where time reversal makes them meet, and 42 meV lower than the band there. That is more than the splitting, so the edge has been moved by something else, and no linear coefficient describes it."]}, "run_times": {"this_property": ["r²SCAN single point, 2 runs (8 atoms): 8 s (72 k-points) and 11 s (243 k-points) on 4 vCPUs (Intel Xeon).", "r²SCAN single point with band energies, 2 runs (8 atoms, 72 k-points): 11 s (bands at 28 k-points) and 19 s (bands at 47 k-points) on 4 vCPUs (Intel Xeon).", "r²SCAN+SOC single point with band energies (8 atoms, 72 k-points, with a search for the band edges over many further k-points): 18 s on 16 vCPUs (AMD EPYC).", "Together these used 8.1 vCPU-minutes."]}}